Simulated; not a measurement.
{"formula": "ZnMnAlS4", "space_group": "Imma", "property": "band gap", "method": {"name": "HSE06, without phonons or spin–orbit coupling", "program": "dft", "known_error": "In our tests HSE06 and r²SCAN disagreed on which magnets are half-metals, as on Co₂MnSi and Co₂FeSi, and we have no test of one spin's gap against measurement."}, "notes": ["HSE06 exaggerates a metal's splitting of the spins, and can make a half-metal of one that really has no such gap, or no moments.", "The calculation keeps the crystal's symmetry, so it could miss a gap that needs orbitals or charges to order, or atoms to pair.", "The remaining notes are on the crystal's structure and ground state.", "Without a U, r²SCAN can turn an insulating sulfide or selenide with moments into a metal, as r²SCAN did GaV₄S₈ in our tests, though most such metals had no gap in HSE06 either.", "r²SCAN can give a metal moments that are too large, or that the real one lacks, and can choose the wrong order."], "structure": {"cell": {"a": 7.153, "b": 7.178, "c": 9.914}, "sites": [["Zn", "4e", 0, 0.25, 0.626], ["Mn", "4c", 0.25, 0.25, 0.25], ["Al", "4a", 0, 0, 0], ["S", "8h", 0, 0.0151, 0.2407], ["S", "8i", 0.2291, 0.25, 0.0068]], "relaxed_in": "r²SCAN", "starting_structure": "a calculated one from the Alexandria database"}, "values": {"band_gap_eV": 0.0, "gap_of_one_spin_eV": 2.39}, "ground_state": {"method": "r²SCAN", "program": "dft", "energy_above_hull_meV_per_atom": 23, "band_gap_eV": 0.0, "magnetic_order": "ferromagnetic"}, "notes_on_the_results": {"notes": ["It is a half-metal in HSE06: the minority spin has a gap of 2.39 eV, with the Fermi level about 1.0 eV above the gap's lower edge.", "In r²SCAN it is a half-metal too."]}, "run_times": {"this_property": ["HSE06 single point with band energies, 2 runs (14 atoms, 4×4×4 k-mesh, bands at 4 k-points, spin-polarised): 2.8 to 3.9 min each on 16 vCPUs (AMD EPYC).", "PBEsol+U single point, 2 runs (14 atoms, 2×2×2 k-mesh, spin-polarised): 9 s each on 4 vCPUs (AMD EPYC).", "PBEsol+U search for the lowest filling of the orbitals (14 atoms, 2×2×2 k-mesh, spin-polarised, light settings): 5 s on 4 vCPUs (AMD EPYC).", "Together these used 1.8 vCPU-hours."]}}